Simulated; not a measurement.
{"material": "Pd₁₃Pb₉ with Fe on 10 of 26 Pd sites", "family": "alloyed compounds of solder joints and wire bonds", "design": {"compound": "Pd13Pb9", "pad_additive": "Fe", "pad_percent": 40, "solder_additive": "none", "solder_percent": 40}, "method": "r²SCAN with PAW at 550 eV and 0.25 eV of Methfessel–Paxton smearing, on a k-mesh that stands for a block about 54 Å wide (80 Å for cells of up to eight atoms). The cell and atoms are relaxed within their starting symmetry, from a measured structure or a listed one that a learned potential may have relaxed. Additives sit where the learned potential PET-MAD, by relaxing candidates, finds them lowest. The elements and rivals were relaxed beforehand in the same way. Where a crystal has no moments and its bands overlap by under 0.4 eV, its gap is given too, in r²SCAN and HSE06, without spin–orbit coupling.", "check_against_measurements": {"summary": "For plain compounds the change of volume passed its check against diffraction, where differences between two missed by 1.6 percentage points (root mean square, 106 crystals), or 2.1 for those of Fe and Co (19). So did an additive's effect on it in alloys without Fe or Co, missing by 0.8 in 10 series. The heat was compared with calorimetry on 52 crystals, and on 11 additions, whose effects it missed by 3.7 kJ for each mole of atoms, against a bar of 2.5, and the energy above rivals is unchecked.", "properties": {"change of volume": {"bar": "missed, with an error in an additive's effect of 1.01 percentage points in alloys with Fe or Co, the only ones that missed, against a bar of 1 and 1.7 for predicting no change", "least_change_taken_as_resolved": "2.2 percentage points"}, "heat of reaction": {"bar": "missed, with an error in a change of 11 kJ for each mole of atoms, against a bar of 8 and 27 for predicting no change", "least_change_taken_as_resolved": "11.1 kJ/mol of atoms"}}}, "no_result": "The crystal did not come to rest.", "run_times": ["search of arrangements with the learned potential PET-MAD (44 atoms): 958 s on 16 vCPUs (AMD EPYC).", "r²SCAN relaxation of the cell (44 atoms): 6,601 s on 16 vCPUs (Intel Xeon).", "r²SCAN relaxation of the cell, 3 runs (44 atoms): 6,628 to 9,422 s each on 60 vCPUs (Intel Xeon)."]}